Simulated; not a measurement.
{"material": "amorphous Ta₅₉Y₂₂Al₁₉ oxide", "nominal_atomic_percent": {"Al": 6.15, "O": 67.64, "Ta": 19.09, "Y": 7.12}, "how_its_cells_were_made": "The learned potential PET-MAD-S 1.6 cooled 6 melts of about 99 atoms (starting temperature 4000 to 4400 K) at 87 to 98 K/ps, with its pressure corrected to DFT's, to 45% of their starting temperature, and then to 300 K in a few ps. VASP, in r²SCAN+rVV10 without spin, then relaxed each glass's atoms and volume at 0 K. Springs kept the hot anions from pairing. So fast a quench leaves more disorder than a real glass has, and the composition may really crystallise or unmix.", "cell": "Number 6 of 6. One cell's values scatter about the glass's.", "atoms_in_the_cell": {"Al": 6, "O": 67, "Ta": 19, "Y": 7}, "structure": {"method": "A learned potential's quench, last relaxed in r²SCAN+rVV10 by our DFT code.", "cubic_cell_side_angstrom": 10.856, "positions_angstrom": {"Al": [[2.67, 1.89, 7.79], [10.22, 1.14, 3.64], [10.23, 2.26, 6.68], [6.45, 6.98, 10.25], [9.77, 4.71, 7.57], [6.25, 8.65, 7.68]], "O": [[0.07, 1.6, 5.2], [9.53, 7.94, 2.11], [1.81, 10.65, 0.93], [9.9, 10.41, 2.79], [4.83, 2.82, 3.75], [6.74, 9.01, 9.51], [10.36, 2.89, 0.14], [7.26, 3.66, 4.35], [8.9, 1.05, 6.91], [4.95, 7.32, 0.31], [3.57, 0.84, 2.42], [10.55, 9.93, 5.66], [0.41, 5.31, 3.13], [4.56, 1.71, 7.88], [6.92, 5.79, 5.91], [10.0, 3.14, 8.34], [1.92, 9.51, 6.92], [6.3, 0.33, 2.75], [2.83, 7.13, 7.63], [4.57, 3.06, 0.18], [9.91, 3.94, 6.02], [5.04, 10.78, 0.07], [1.59, 7.16, 4.8], [2.21, 5.48, 9.64], [8.07, 8.06, 7.06], [9.84, 9.26, 8.16], [8.32, 5.56, 8.01], [10.1, 2.81, 2.98], [10.42, 0.31, 10.04], [8.07, 10.19, 0.98], [4.54, 9.18, 7.88], [1.96, 2.38, 9.63], [10.7, 6.21, 7.94], [2.68, 9.74, 4.58], [8.38, 1.04, 3.9], [10.85, 5.54, 0.48], [6.82, 3.32, 7.46], [8.92, 5.04, 1.89], [5.12, 5.26, 2.02], [6.7, 5.08, 10.3], [8.27, 9.38, 4.84], [4.74, 4.64, 8.76], [7.08, 1.12, 9.27], [9.17, 6.89, 4.78], [6.69, 6.34, 3.55], [2.39, 3.67, 7.35], [2.88, 4.54, 4.22], [4.17, 8.89, 2.24], [6.19, 1.38, 5.54], [5.81, 8.21, 5.9], [1.25, 0.5, 3.6], [2.76, 1.38, 5.94], [2.43, 6.31, 1.51], [6.7, 8.63, 3.19], [4.56, 5.48, 6.47], [1.77, 3.17, 1.81], [7.18, 7.11, 1.14], [6.95, 10.32, 7.23], [2.8, 0.18, 8.95], [2.18, 8.36, 10.12], [4.07, 6.85, 3.75], [1.25, 8.61, 2.38], [0.79, 1.34, 7.55], [6.04, 6.95, 8.45], [10.55, 7.71, 10.43], [8.3, 7.08, 9.96], [6.9, 2.8, 1.83]], "Ta": [[1.51, 6.69, 10.79], [1.44, 0.1, 5.61], [6.35, 5.19, 7.66], [6.76, 10.6, 10.46], [7.85, 10.21, 2.95], [2.83, 9.24, 8.54], [9.37, 7.4, 8.45], [7.31, 7.52, 4.91], [6.55, 2.05, 3.72], [5.92, 4.04, 0.82], [2.68, 10.01, 2.56], [5.38, 7.34, 2.14], [3.21, 5.22, 7.92], [0.16, 1.93, 9.48], [0.08, 3.86, 1.65], [2.17, 6.04, 3.43], [6.3, 1.49, 7.42], [9.08, 6.64, 0.91], [8.86, 10.05, 6.69]], "Y": [[9.08, 4.77, 4.15], [10.71, 9.69, 0.78], [2.71, 2.37, 3.73], [5.25, 4.9, 4.42], [3.56, 8.01, 5.74], [3.32, 1.29, 0.2], [10.64, 8.37, 4.03]]}}, "density": {"method": "The volume that VASP's r²SCAN+rVV10 gave after the learned potential's quench.", "known_error": "It was 4% from the measured density (root mean square) in 45 oxide glasses and dense films.", "g_per_cm3": 6.87}, "thermal_conductivity": {"method": "Calculated by the harmonic theory of Allen and Feldman, in r²SCAN+rVV10 without spin, by our plane-wave PAW DFT code. That relaxed the cell's atoms again at its volume, to 0.003 eV/Å, and found its force constants by perturbation theory, at 500 eV and Γ. They were interpolated to 4×4×4 wavevectors, with the long-ranged forces of the Born charges. A mode's diffusivity sums its couplings to the others by the heat flux, and we gave that sum's delta function a Gaussian's standard deviation of 1.2 meV, which is four spacings of the lower half of the modes. The modes have Bose–Einstein statistics, and the structure is frozen at every temperature. Anharmonicity, the long free paths of sound waves, any electrons' heat and a film's interfaces are left out.", "known_error": "It usually reads low, and it failed its check on films. For about 55 bulk oxide glasses at room temperature, it gave a median 0.8 of the measured value, and 0.65 to 1.1 for eight in ten. About a quarter of those were measured as diffusivities, which we multiplied by our own heat capacities. For 19 oxide and nitride films the median was 0.8 too, but that range was 0.5 to 1.6, and it predicted the changes between one laboratory's films no better than assuming none. In–Zn and In–Ga–Zn oxides read 0.45 to 0.75, and no oxide of Hf or Zr could be checked. Other temperatures are nearly unchecked, and the cold values can be much lower still, as Si₃N₄'s was at 100 K.", "at_300_k_w_per_m_k": 0.737, "along_x_y_and_z_at_300_k_w_per_m_k": [0.673, 0.799, 0.74], "by_temperature_w_per_m_k": {"100 K": 0.364, "150 K": 0.503, "200 K": 0.605, "250 K": 0.681, "300 K": 0.737, "400 K": 0.81, "500 K": 0.852, "600 K": 0.878}}, "dielectric_response": {"method": "Perturbation theory in r²SCAN+rVV10 by our DFT code, on a shifted 2×2×2 mesh, with the ions' part from the harmonic modes at Γ. One soft mode can dominate that part in a cell.", "known_error": "These weren't themselves checked against measurements. In 356 oxide cells both constants were a median 2% above those of a method in VASP, whose static constant erred by about 25% against measured oxides. That one was 1.6 to 1.8 times too high for five of nine films with much La or Zr, and only 0.4 to 0.6 of the four highest measured constants, those of Nb₂O₅, SrTa₂O₆, LaLuO₃ and a bismuth borate.", "electronic_dielectric_constant": 4.0, "static_dielectric_constant": 15.1, "mean_born_charges_e": {"Al": 3.22, "O": -2.28, "Ta": 5.57, "Y": 3.95}}, "run_times": ["r²SCAN+rVV10 relaxation, perturbation theory with a field and Allen–Feldman sums in our DFT code (99 atoms): 531 s on 16 vCPUs (AMD EPYC)."]}